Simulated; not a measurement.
{"formula": "Cs2PdF4", "space_group": "P4/mmm", "property": "electric field gradients and quadrupole couplings", "method": {"name": "r²SCAN", "program": "dft", "known_error": "In our tests on 74 crystals, 83 quadrupole couplings of various elements lay typically 10% from the measured ones, and within 25% four times in five, though small ones can be far off."}, "notes": ["The gradients are for atoms at rest. Vzz is the tensor's principal value of largest size. A coupling is the size of eQVzz/h, for the isotope's tabulated quadrupole moment Q (Stone, IAEA, INDC(NDS)-0833, 2021).", "The remaining notes are on the crystal's structure and ground state.", "In our tests on compounds of Rh, Ir, Pd, Pt or Au with oxygen or a halogen, the gap in r²SCAN was typically 30 to 50% narrower than HSE06's, which may itself be too wide."], "values": {"sites": {"Cs": {"Vzz_1e21_V_per_m2": 6.32, "asymmetry": 0.2, "Vzz_axis": "at right angles to c", "isotope": "133Cs", "quadrupole_coupling_size_MHz": 0.524, "highest_NQR_line_MHz": 0.112}, "Pd": {"Vzz_1e21_V_per_m2": null}, "F": {"Vzz_1e21_V_per_m2": 14.7, "asymmetry": 0.06}}}, "structure": {"cell": {"a": 6.572, "c": 3.982}, "sites": [["Cs", "2e", 0, 0.5, 0.5], ["Pd", "1a", 0, 0, 0], ["F", "4j", 0.2122, 0.2122, 0]], "relaxed_in": "r²SCAN", "starting_structure": "a calculated one from the Open Quantum Materials Database"}, "ground_state": {"method": "r²SCAN", "program": "dft", "energy_above_hull_meV_per_atom": 0, "magnetic_order": "none"}, "notes_on_the_results": {"notes": ["In 10²¹ V/m², Vzz comes out as −21.7 (asymmetry 0.00) at Pd. That isn't given as a value, since it's what is left of large parts that cancel, on which our codes have disagreed."]}, "run_times": {"this_property": ["r²SCAN single point with electric field gradients (7 atoms, 216 k-points): 10 s on 4 vCPUs (Intel Xeon)."]}}